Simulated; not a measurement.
{"formula": "Bi2GeO5", "space_group": "Cmc2_1", "property": "shifts of the vibrations at Γ with pressure", "method": {"name": "harmonic modes at Γ, from force constants by perturbation theory in r²SCAN, in cells with 2% less and more volume, with the shape and atoms relaxed", "program": "The DFT code, with our own scripts for the modes and their slopes", "known_error": "In our tests on 14 insulators without moments, half of 62 measured slopes, all under 10 cm⁻¹ per GPa, were met within 0.4, and nine in ten within 1.1."}, "notes": ["A Grüneisen parameter is −d ln ν/d ln V, and a slope is that times the frequency over the bulk modulus, both at zero pressure and 0 K.", "In our tests, two codes' Grüneisen parameters differed by up to 0.15 for lines above 170 cm⁻¹, and mostly by up to 0.4 for those from 90 to 150, and none under 90 was compared. For a line near 90 cm⁻¹ that pressure softens fast, they were −5.9 and −4.4.", "Polar modes are taken at their transverse frequencies.", "The vibrations are calculated without spin–orbit coupling, which can shift them with such heavy atoms.", "The remaining notes are on the crystal's structure and ground state.", "With spin–orbit coupling a gap in r²SCAN is usually too narrow, so it needn't be nearer the real one than the gap without."], "caution": "The crystal's structure or ground state is in some doubt; see the notes after the results.", "values": {"highest_mode_slope_cm-1_per_GPa": -0.8, "highest_mode_gruneisen_parameter": -0.07, "least_gruneisen_parameter_of_modes_from_50_cm-1": -0.8, "modes": [{"frequency_cm-1": 57, "symmetry": "A2", "allowed_in": "Raman", "gruneisen_parameter": 1.1, "slope_cm-1_per_GPa": 0.9, "kinetic_energy_and_motion": "Bi 95%"}, {"frequency_cm-1": 59, "symmetry": "B2", "allowed_in": "Raman and infrared", "gruneisen_parameter": 3.4, "slope_cm-1_per_GPa": 3.1, "kinetic_energy_and_motion": "Bi 72%, Ge 16%"}, {"frequency_cm-1": 72, "symmetry": "A1", "allowed_in": "Raman and infrared", "gruneisen_parameter": -0.3, "slope_cm-1_per_GPa": -0.3, "kinetic_energy_and_motion": "Ge 43%, Bi 32%, O 25%"}, {"frequency_cm-1": 72, "symmetry": "B1", "allowed_in": "Raman and infrared", "gruneisen_parameter": 2.8, "slope_cm-1_per_GPa": 3.0, "kinetic_energy_and_motion": "Bi 94%"}, {"frequency_cm-1": 91, "symmetry": "A2", "allowed_in": "Raman", "gruneisen_parameter": 0.5, "slope_cm-1_per_GPa": 0.7, "kinetic_energy_and_motion": "Bi 98%"}, {"frequency_cm-1": 97, "symmetry": "A1", "allowed_in": "Raman and infrared", "gruneisen_parameter": 1.5, "slope_cm-1_per_GPa": 2.2, "kinetic_energy_and_motion": "Bi 87%"}, {"frequency_cm-1": 100, "symmetry": "B1", "allowed_in": "Raman and infrared", "gruneisen_parameter": 4.4, "slope_cm-1_per_GPa": 6.6, "kinetic_energy_and_motion": "O 72%"}, {"frequency_cm-1": 109, "symmetry": "A2", "allowed_in": "Raman", "gruneisen_parameter": 0.6, "slope_cm-1_per_GPa": 1.0, "kinetic_energy_and_motion": "Bi 96%"}, {"frequency_cm-1": 112, "symmetry": "A2", "allowed_in": "Raman", "gruneisen_parameter": -0.8, "slope_cm-1_per_GPa": -1.3, "kinetic_energy_and_motion": "O 71%, Ge 27%"}, {"frequency_cm-1": 117, "symmetry": "B2", "allowed_in": "Raman and infrared", "gruneisen_parameter": 1.7, "slope_cm-1_per_GPa": 3.0, "kinetic_energy_and_motion": "Bi 46%, Ge 32%, O 21%"}, {"frequency_cm-1": 133, "symmetry": "B1", "allowed_in": "Raman and infrared", "gruneisen_parameter": 0.5, "slope_cm-1_per_GPa": 1.1, "kinetic_energy_and_motion": "O 59%, Bi 27%"}, {"frequency_cm-1": 138, "symmetry": "A1", "allowed_in": "Raman and infrared", "gruneisen_parameter": 3.2, "slope_cm-1_per_GPa": 6.7, "kinetic_energy_and_motion": "Bi 66%, O 31%"}, {"frequency_cm-1": 157, "symmetry": "A1", "allowed_in": "Raman and infrared", "gruneisen_parameter": 1.4, "slope_cm-1_per_GPa": 3.3, "kinetic_energy_and_motion": "O 67%, Ge 32%"}, {"frequency_cm-1": 162, "symmetry": "B2", "allowed_in": "Raman and infrared", "gruneisen_parameter": 0.8, "slope_cm-1_per_GPa": 2.0, "kinetic_energy_and_motion": "Bi 96%"}, {"frequency_cm-1": 163, "symmetry": "B1", "allowed_in": "Raman and infrared", "gruneisen_parameter": 1.1, "slope_cm-1_per_GPa": 2.7, "kinetic_energy_and_motion": "Bi 80%"}, {"frequency_cm-1": 164, "symmetry": "A2", "allowed_in": "Raman", "gruneisen_parameter": 1.3, "slope_cm-1_per_GPa": 3.2, "kinetic_energy_and_motion": "O 95%"}, {"frequency_cm-1": 211, "symmetry": "A1", "allowed_in": "Raman and infrared", "gruneisen_parameter": 0.92, "slope_cm-1_per_GPa": 2.9, "kinetic_energy_and_motion": "O 62%, Bi 31%"}, {"frequency_cm-1": 218, "symmetry": "B2", "allowed_in": "Raman and infrared", "gruneisen_parameter": -0.24, "slope_cm-1_per_GPa": -0.8, "kinetic_energy_and_motion": "O 74%, Ge 25%"}, {"frequency_cm-1": 238, "symmetry": "A1", "allowed_in": "Raman and infrared", "gruneisen_parameter": 0.05, "slope_cm-1_per_GPa": 0.2, "kinetic_energy_and_motion": "O 89%"}, {"frequency_cm-1": 257, "symmetry": "B1", "allowed_in": "Raman and infrared", "gruneisen_parameter": 0.94, "slope_cm-1_per_GPa": 3.7, "kinetic_energy_and_motion": "O 94%"}, {"frequency_cm-1": 262, "symmetry": "B1", "allowed_in": "Raman and infrared", "gruneisen_parameter": -0.75, "slope_cm-1_per_GPa": -3.0, "kinetic_energy_and_motion": "O 98%"}, {"frequency_cm-1": 263, "symmetry": "B2", "allowed_in": "Raman and infrared", "gruneisen_parameter": 0.52, "slope_cm-1_per_GPa": 2.0, "kinetic_energy_and_motion": "O 80%, Ge 15%"}, {"frequency_cm-1": 270, "symmetry": "A2", "allowed_in": "Raman", "gruneisen_parameter": 0.43, "slope_cm-1_per_GPa": 1.7, "kinetic_energy_and_motion": "O 51%, Ge 48%"}, {"frequency_cm-1": 284, "symmetry": "B2", "allowed_in": "Raman and infrared", "gruneisen_parameter": 0.81, "slope_cm-1_per_GPa": 3.5, "kinetic_energy_and_motion": "O 71%, Ge 25%"}, {"frequency_cm-1": 290, "symmetry": "A2", "allowed_in": "Raman", "gruneisen_parameter": 0.16, "slope_cm-1_per_GPa": 0.7, "kinetic_energy_and_motion": "O 96%"}, {"frequency_cm-1": 305, "symmetry": "A1", "allowed_in": "Raman and infrared", "gruneisen_parameter": 0.41, "slope_cm-1_per_GPa": 1.9, "kinetic_energy_and_motion": "O 81%"}, {"frequency_cm-1": 328, "symmetry": "B1", "allowed_in": "Raman and infrared", "gruneisen_parameter": 0.83, "slope_cm-1_per_GPa": 4.1, "kinetic_energy_and_motion": "O 71%, Ge 29%"}, {"frequency_cm-1": 339, "symmetry": "A2", "allowed_in": "Raman", "gruneisen_parameter": 0.68, "slope_cm-1_per_GPa": 3.5, "kinetic_energy_and_motion": "O 99%"}, {"frequency_cm-1": 351, "symmetry": "B2", "allowed_in": "Raman and infrared", "gruneisen_parameter": 0.29, "slope_cm-1_per_GPa": 1.6, "kinetic_energy_and_motion": "O 85%"}, {"frequency_cm-1": 365, "symmetry": "A1", "allowed_in": "Raman and infrared", "gruneisen_parameter": -0.16, "slope_cm-1_per_GPa": -0.9, "kinetic_energy_and_motion": "O 69%, Ge 30%"}, {"frequency_cm-1": 372, "symmetry": "A1", "allowed_in": "Raman and infrared", "gruneisen_parameter": 0.09, "slope_cm-1_per_GPa": 0.5, "kinetic_energy_and_motion": "O 95%"}, {"frequency_cm-1": 384, "symmetry": "A1", "allowed_in": "Raman and infrared", "gruneisen_parameter": 0.34, "slope_cm-1_per_GPa": 2.0, "kinetic_energy_and_motion": "O 76%, Ge 22%"}, {"frequency_cm-1": 425, "symmetry": "B2", "allowed_in": "Raman and infrared", "gruneisen_parameter": 0.17, "slope_cm-1_per_GPa": 1.1, "kinetic_energy_and_motion": "O 97%"}, {"frequency_cm-1": 442, "symmetry": "B1", "allowed_in": "Raman and infrared", "gruneisen_parameter": 1.03, "slope_cm-1_per_GPa": 6.9, "kinetic_energy_and_motion": "O 98%"}, {"frequency_cm-1": 446, "symmetry": "B2", "allowed_in": "Raman and infrared", "gruneisen_parameter": 0.85, "slope_cm-1_per_GPa": 5.7, "kinetic_energy_and_motion": "O 57%, Ge 43%"}, {"frequency_cm-1": 460, "symmetry": "A2", "allowed_in": "Raman", "gruneisen_parameter": 1.34, "slope_cm-1_per_GPa": 9.3, "kinetic_energy_and_motion": "O 100%"}, {"frequency_cm-1": 520, "symmetry": "B1", "allowed_in": "Raman and infrared", "gruneisen_parameter": 0.07, "slope_cm-1_per_GPa": 0.5, "kinetic_energy_and_motion": "O 96%"}, {"frequency_cm-1": 551, "symmetry": "B2", "allowed_in": "Raman and infrared", "gruneisen_parameter": 0.79, "slope_cm-1_per_GPa": 6.6, "kinetic_energy_and_motion": "O 98%"}, {"frequency_cm-1": 561, "symmetry": "A2", "allowed_in": "Raman", "gruneisen_parameter": 0.28, "slope_cm-1_per_GPa": 2.3, "kinetic_energy_and_motion": "O 98%"}, {"frequency_cm-1": 718, "symmetry": "B2", "allowed_in": "Raman and infrared", "gruneisen_parameter": 0.47, "slope_cm-1_per_GPa": 5.1, "kinetic_energy_and_motion": "O 90%; stretches Ge–O"}, {"frequency_cm-1": 758, "symmetry": "A2", "allowed_in": "Raman", "gruneisen_parameter": 0.72, "slope_cm-1_per_GPa": 8.2, "kinetic_energy_and_motion": "O 79%, Ge 21%; stretches Ge–O"}, {"frequency_cm-1": 761, "symmetry": "A1", "allowed_in": "Raman and infrared", "gruneisen_parameter": 0.02, "slope_cm-1_per_GPa": 0.3, "kinetic_energy_and_motion": "O 92%; stretches Ge–O"}, {"frequency_cm-1": 781, "symmetry": "B1", "allowed_in": "Raman and infrared", "gruneisen_parameter": 0.67, "slope_cm-1_per_GPa": 7.8, "kinetic_energy_and_motion": "O 79%, Ge 20%; stretches Ge–O"}, {"frequency_cm-1": 782, "symmetry": "A1", "allowed_in": "Raman and infrared", "gruneisen_parameter": 0.4, "slope_cm-1_per_GPa": 4.7, "kinetic_energy_and_motion": "O 93%; stretches Ge–O"}, {"frequency_cm-1": 855, "symmetry": "B2", "allowed_in": "Raman and infrared", "gruneisen_parameter": -0.07, "slope_cm-1_per_GPa": -0.8, "kinetic_energy_and_motion": "O 98%; stretches Ge–O"}], "bulk_modulus_GPa": 66, "percent_change_of_axes_for_1_percent_of_volume": {"a": 0.21, "b": 0.35, "c": 0.44}}, "structure": {"cell": {"a": 15.722, "b": 5.519, "c": 5.401}, "sites": [["Bi", "8b", 0.1684, 0.2193, 0], ["Ge", "4a", 0, 0.3138, 0.4578], ["O", "4a", 0, 0.4163, 0.7719], ["O", "8b", 0.0959, 0.1682, 0.4065], ["O", "8b", 0.2481, 0.0146, 0.7236]], "relaxed_in": "r²SCAN", "starting_structure": "a calculated one from the Materials Project"}, "ground_state": {"method": "r²SCAN", "program": "dft", "energy_above_hull_meV_per_atom": 9, "magnetic_order": "none"}, "notes_on_the_results": {"notes": ["A separate calculation of its harmonic spectrum, by frozen waves, found no imaginary mode at its own wavevectors.", "The remaining notes are on the crystal's structure and ground state.", "Learned potentials relaxed some other structures of this formula and put them higher, and DFT didn't calculate them, so one may still be lower.", "Without spin–orbit coupling, a wide gap in r²SCAN of an oxide of Bi is typically within about 10% of the measured edge of absorption."]}, "run_times": {"this_property": ["r²SCAN relaxation in a fixed cell, 6 runs (16 atoms, 200 k-points): from 15 s (2 steps) to 35 s (7 steps) on 16 vCPUs (AMD EPYC), summing to 2.6 min.", "r²SCAN DFPT Γ-point phonons with their ground state, 3 runs (16 atoms, 36 k-points): 25 to 34 s each on 16 vCPUs (AMD EPYC), summing to 92 s.", "Together these used 67 vCPU-minutes."]}}